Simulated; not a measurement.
{"formula": "Mg3HgSe4", "space_group": "P-43m", "property": "point defect", "of": {"defect": "Cr on Mg's site"}, "method": {"name": "HSE06 supercell at one k-point, with the atoms held where r²SCAN+rVV10 left them after a search in PBEsol, and corrected for its size", "program": "VASP 6.6.1, with our DFT code for the band gap and the permittivities, and pydefect 0.10.1 for the correction", "known_error": "Twelve levels of V to Ni in five semiconductors, none an oxide or halide, lay 0.2 eV too near the valence band on average and up to 0.75."}, "notes": ["Charges from +4 to −4 were calculated, in a supercell of 48 atoms whose images lie 10.4 Å apart. There, at one mean-value k-point, away from Γ, VASP relaxed 46 defect structures with PBEsol, and then, with r²SCAN+rVV10, the best at each charge that the defect held. A relaxation stops, often at its first step in the second functional, once it is predicted to gain under 4 meV more in the first or 8 meV in the second, and that gain is counted. One that runs out of steps may have up to 50 meV left. The size correction (after Kumagai and Oba) uses a static permittivity of 9.2.", "Only the nearest neighbours are listed, so longer bonds may be left out.", "The remaining notes are on the crystal's structure and ground state.", "The gap in r²SCAN+rVV10 is typically 20 to 30% too narrow, by our tests.", "With spin–orbit coupling a gap in r²SCAN+rVV10 is usually too narrow, so it needn't be nearer the real one than the gap without."], "caution": "Some of these results are doubtful; see the notes after them.", "structure": {"cell": {"a": 5.979}, "sites": [["Mg", "3c", 0, 0.5, 0.5], ["Hg", "1a", 0, 0, 0], ["Se", "4e", 0.2575, 0.2575, 0.2575]], "relaxed_in": "r²SCAN+rVV10", "starting_structure": "a calculated one, made by putting other elements into a structure from the Materials Project or the Crystallography Open Database and relaxing it with the learned potential PET-OMat"}, "values": {"host_band_gap_eV": 2.33, "stable_charges": [2, 1, 0], "transition_levels": [{"charges": "+2/+1", "above_valence_band_eV": 0.01, "below_conduction_band_eV": 2.32}, {"charges": "+1/0", "above_valence_band_eV": 0.82, "below_conduction_band_eV": 1.51}]}, "ground_state": {"method": "r²SCAN+rVV10", "program": "our DFT code", "energy_above_hull_meV_per_atom": 31, "magnetic_order": "none"}, "notes_on_the_results": {"notes": ["VASP then ran HSE06 on eight of the defect's structures and on the perfect cell, with the atoms held. Those are the states that were stable in r²SCAN or might become so, with any other spin that lay lowest in PBEsol but that neither of the two could hold, and the hybrid hasn't tested any other charge. The valence-band top is the perfect cell's highest level, moved by r²SCAN's step from its k-point to the true top, and the gap of 2.3 eV is HSE06's by our DFT code. These values leave out spin–orbit coupling, which narrows the ground state's gap by 0.12 eV.", "As the Fermi level rises through the gap, the defect's charge goes from +2 to +1, then 0. (+2/+1) lies 0.01 eV above the valence-band top and 2.32 eV below the conduction-band bottom. (+1/0) lies 0.82 eV above the valence-band top and 1.51 eV below the conduction-band bottom. No negative state was found to be stable in the gap (though the crossing (0/−1) lies only 0.26 eV inside the conduction band).", "Counting from the valence-band top, the study from r²SCAN+rVV10's energies, in the same gap, has (+2/+1) at 0.37 eV; (+1/0) at 1.14 eV.", "At a charge of +2, with two unpaired electrons and 81% of the atoms' spin on one Cr, it has 4 Se at 2.36 Å, where Mg had 4 Se at 2.56 Å. At a charge of +1, with three unpaired electrons and 90% of the atoms' spin on one Cr, it has 4 Se at 2.45 Å, where Mg had 4 Se at 2.56 Å. At a charge of 0, with four unpaired electrons and 96% of the atoms' spin on one Cr, it has 4 Se at 2.53 Å, where Mg had 4 Se at 2.56 Å.", "In HSE06 some of the charge is in a band at a charge of +4, −2 and −3, so those are left out.", "Where Cr has a partly filled d or f shell, its levels are less sure, since its structures and spins come from semilocal functionals, and a hybrid too can misplace such a shell. That near the valence-band top, and at so high a charge, (+2/+1) may not lie in the gap at all, given the error of the correction for the cell's size.", "Another form of this crystal is 1 meV per atom lower, so this one may be unstable to a distortion that this supercell can't hold."]}, "run_times": {"this_property": ["Our DFT code, r²SCAN single point, 2 runs (8 atoms): 7 s (54 k-points) and 8 s (256 k-points) on 4 vCPUs.", "Our DFT code, r²SCAN single point with band energies, 2 runs (8 atoms, 54 k-points): 6 s (bands at 2 k-points) and 9 s (bands at 19 k-points) on 4 vCPUs.", "Our DFT code, HSE06 single point (8 atoms, 54 k-points): 16 s on 16 vCPUs (AMD EPYC).", "Our DFT code, r²SCAN single point with band energies (8 atoms, 5×5×5 k-mesh, bands at 4 k-points): 8 s on 4 vCPUs (Intel Xeon 6975P-C).", "Our DFT code, r²SCAN DFPT Γ-point phonons, permittivity and Born charges with their ground state (8 atoms, 5×5×5 k-mesh, further k-points of its own for the field's response): 93 s on 4 vCPUs (Intel Xeon 6975P-C).", "pydefect, finite-size charge corrections, 59 runs: 2 to 3 s each on 4 vCPUs (AMD EPYC), summing to 2.6 min.", "Its runs, timed or not, include those on the perfect crystal, and the semilocal search for the defect's structures."]}}